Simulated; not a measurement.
{"material": "amorphous SiO₂/largely crystalline HfO₂ with an oxide layer of 75% Al and 25% Nb", "family": "dipole layers between amorphous silica and largely crystalline hafnia", "design": {"dopant": "Nb", "codopant": "Al", "share": 75}, "added_cations_1e14_per_cm2": {"Al": 5.44, "Nb": 1.81}, "method": "Learned potentials made this structure. NEP89 quenched the two films, and PET-MAD relaxed them, and then, with every mass set to 25 u, melted the middle of the stack at 5000 K, held it at 3200 K for 4.5 ps, cooled it to 1400 K in 9 ps and then to 100 K, and relaxed it. r²SCAN at 500 eV (PAW, Γ point, dipole correction) then relaxed it for up to 12 steps, towards 0.12 eV/Å. Atoms tagged 0 stayed where the potentials put them, and those tagged 2 moved as one body. The undoped stacks' and crystalline oxides' values were calculated beforehand in the DFT code, with the same PAW files. A threshold shift is the vacuum step of a blank, which is the same stack with a layer of HfO₂, less this stack's.", "check_against_measurements": "This method missed its check: for six elements, differences between mean shifts were 0.32 V off, where 0.25 was allowed and predicting no change gives 0.44. That supports a large change's direction, and not its size. The other quantities are unchecked. Measured with Al alone, in other stacks: +40 mV for each 10¹⁴/cm² (Suarez-Segovia et al., IEEE Electron Device Letters), and +0.12 V for 0.56 nm of its oxide (Zheng et al., IEEE Transactions on Electron Devices, 2022). No measured shift was compared for Nb.", "limits": "There is no silicon channel, gate metal or fixed charge, and the layer was put at the interface by hand. The potentials have no explicit long-range electrostatics. PET-MAD's energies favour large dipoles more than r²SCAN's do, so it probably exaggerates differences between layers. The slab's free faces can set its gap. The melt's height is fixed by an assumed volume for each oxide, which the added thickness mostly repeats.", "note": "This is one small glass. Its step scatters from glass to glass by 0.6 to 1.2 V, depending on the layer, so only the mean of many is a prediction. A state's shares are as the DFT code divides it among the atoms, and another division would give other shares.", "zero_of_the_shifts": "The blank only adds HfO₂ to HfO₂, which should shift nothing, yet its vacuum step lies 0.26 ± 0.05 V from that of the stack with no layer, for an unknown cause. So the zero of these shifts is unsure by about that much, and those from the blank were mostly more negative than the measured ones.", "threshold_shift_of_all_cells_V": {"mean": 0.291, "standard_error": 0.074, "cells": 128, "mean_from_the_stack_with_no_layer": 0.556}, "r2SCAN": {"vacuum_step_hafnia_less_silica_eV": -3.266, "slab_gap_eV": 2.75, "highest_filled_state_shares": {"O": 0.95, "Si": 0.03, "Hf": 0.0, "Al": 0.0, "Nb": 0.02}, "lowest_empty_state_shares": {"O": 0.32, "Si": 0.0, "Hf": 0.08, "Al": 0.01, "Nb": 0.58}, "threshold_shift_V": 1.339, "largest_force_left_eV_per_angstrom": 0.117, "dopants": {"Al": {"effective_coordination_number": 4.01, "oxygen_bond_angstrom": 1.771, "share_of_its_oxygens_on_Si": 0.33, "share_of_its_oxygens_on_Hf": 0.57}, "Nb": {"effective_coordination_number": 5.11, "oxygen_bond_angstrom": 1.983, "share_of_its_oxygens_on_Si": 0.36, "share_of_its_oxygens_on_Hf": 0.45}}, "Si_O_Si_bridges": 40, "oxygens_on_one_Si": 16, "O_O_bonds": 0}, "structure_from_the_learned_potentials": {"cell_angstrom": [10.5, 10.5, 29.0], "elements": "O O O O Si O O Si Si Si O O Si O O O O Si Si O O O O O Si Si O Si O O O O O Si Si Si O Si Si Si Si O O O O O O Si O O O O O O O O O O Si Si Si O O Si O O Si O O O Si O O O O O Hf O O Hf O O O O Hf O O O O O O O Hf O Hf O Hf O O Hf O O Hf Hf Hf Hf O Hf Hf O O Hf O O Hf O O O O O O Hf Hf O Hf O O O O O Hf Hf Hf O O Hf O Hf O O Hf O O O Al O O O Al O O O Al O O O Al Al O O Nb O Nb Al O O", "tags": "1011010000011000100100010110010101111111100011011001010111101110100100012111122221221221111122111222111211122112121221212111211212122222122112221111111111111111111111", "positions_angstrom": [[2.93, 6.455, 11.672], [8.428, 9.501, 7.504], [1.363, 2.627, 9.586], [10.201, 4.944, 15.809], [6.46, 1.243, 6.028], [3.844, 4.892, 13.567], [7.334, 5.438, 5.745], [0.918, 10.482, 6.542], [5.293, 10.36, 8.273], [8.407, 6.592, 6.203], [3.147, 2.494, 6.111], [7.396, 7.045, 15.124], [6.827, 7.74, 11.126], [2.041, 4.934, 6.081], [6.105, 4.55, 7.995], [6.341, 0.931, 7.62], [5.322, 0.203, 9.869], [0.314, 2.493, 8.355], [7.405, 8.448, 8.2], [2.979, 7.815, 9.388], [0.814, 1.424, 7.265], [8.409, 8.034, 5.373], [5.873, 8.886, 7.811], [4.565, 5.472, 9.913], [0.693, 5.272, 6.949], [2.781, 2.265, 16.246], [5.674, 1.696, 12.201], [3.574, 0.929, 6.156], [9.287, 2.164, 8.748], [5.234, 2.825, 9.874], [3.861, 0.274, 7.632], [1.419, 1.407, 11.899], [2.281, 0.068, 5.644], [1.576, 8.72, 9.145], [0.36, 9.394, 13.832], [10.408, 5.132, 14.183], [1.365, 5.706, 13.771], [0.16, 6.256, 9.595], [9.077, 1.684, 10.284], [2.532, 5.258, 12.7], [0.879, 10.486, 11.279], [7.872, 6.982, 7.696], [10.147, 10.115, 5.594], [5.003, 0.852, 5.358], [7.44, 6.201, 11.162], [0.307, 7.874, 9.748], [0.218, 3.897, 7.614], [5.898, 1.539, 10.631], [10.246, 3.647, 13.55], [9.927, 5.966, 6.178], [1.153, 6.205, 8.177], [5.203, 7.722, 10.943], [7.592, 0.254, 5.368], [9.781, 8.312, 14.234], [3.555, 4.084, 8.122], [7.521, 1.525, 10.482], [0.957, 9.259, 12.319], [2.078, 3.898, 11.879], [1.115, 2.833, 11.184], [6.264, 4.364, 6.363], [3.898, 6.874, 10.436], [1.819, 10.048, 10.047], [0.331, 5.622, 11.113], [4.898, 4.13, 9.035], [9.216, 5.465, 9.457], [6.743, 2.852, 5.913], [3.355, 4.049, 6.496], [9.888, 2.947, 11.109], [0.94, 9.397, 7.746], [4.732, 4.597, 5.808], [8.635, 9.6, 5.895], [7.472, 8.476, 9.816], [4.448, 9.613, 21.826], [6.404, 0.722, 16.717], [9.886, 0.346, 10.679], [3.129, 7.947, 19.978], [7.028, 6.006, 19.591], [7.217, 0.867, 23.586], [1.919, 9.611, 21.62], [0.677, 2.613, 23.209], [7.216, 7.869, 23.598], [3.029, 6.366, 17.965], [7.216, 4.362, 23.592], [4.773, 4.367, 23.635], [10.127, 1.967, 14.585], [4.773, 7.861, 23.637], [4.452, 2.615, 21.821], [8.004, 7.826, 19.951], [8.322, 0.895, 19.983], [5.64, 4.427, 19.687], [0.167, 2.926, 18.384], [5.424, 2.808, 17.8], [5.922, 2.614, 23.215], [9.695, 9.613, 21.829], [1.759, 2.441, 19.543], [8.085, 6.2, 17.761], [1.762, 9.738, 19.478], [4.775, 0.866, 23.637], [7.168, 6.122, 21.637], [5.92, 9.613, 23.218], [5.395, 6.616, 18.584], [0.51, 0.852, 19.909], [6.753, 2.706, 19.532], [0.671, 6.114, 23.211], [9.426, 4.362, 17.571], [9.619, 0.988, 18.321], [5.832, 0.926, 19.569], [3.334, 7.864, 22.106], [5.916, 6.114, 23.218], [8.251, 4.387, 19.915], [7.392, 8.298, 12.509], [8.581, 7.865, 22.12], [2.732, 4.369, 19.728], [7.166, 9.615, 21.633], [4.394, 4.746, 18.023], [4.451, 6.116, 21.818], [10.029, 4.367, 23.639], [0.425, 7.809, 16.84], [1.97, 7.867, 23.584], [3.11, 0.773, 19.95], [9.697, 6.117, 21.825], [9.599, 7.734, 18.171], [7.076, 9.745, 19.497], [9.195, 1.574, 16.334], [3.337, 4.365, 22.103], [7.742, 4.202, 16.272], [3.389, 3.804, 16.208], [1.923, 2.616, 21.62], [3.849, 1.096, 15.965], [1.97, 4.361, 23.577], [1.738, 6.29, 19.48], [3.338, 0.864, 22.103], [8.584, 4.366, 22.118], [10.03, 0.865, 23.638], [9.699, 2.617, 21.825], [0.675, 9.611, 23.21], [0.525, 8.062, 19.61], [8.587, 0.865, 22.115], [1.97, 0.862, 23.574], [7.937, 1.991, 14.308], [4.64, 0.713, 17.802], [1.92, 6.12, 21.624], [10.028, 7.862, 23.642], [7.172, 2.62, 21.631], [6.716, 2.684, 13.178], [2.796, 2.067, 17.898], [10.5, 5.734, 18.661], [7.631, 3.794, 12.144], [1.491, 9.163, 16.564], [8.08, 2.59, 18.051], [10.09, 0.322, 13.666], [2.956, 9.194, 17.692], [8.329, 7.523, 13.775], [5.384, 9.246, 18.446], [5.34, 5.376, 16.285], [8.602, 9.595, 18.143], [4.581, 4.35, 14.995], [7.06, 5.844, 16.216], [9.198, 5.918, 13.294], [0.705, 10.3, 17.713], [7.211, 2.27, 16.096], [1.552, 9.529, 14.912], [8.854, 5.022, 11.398], [4.126, 7.914, 18.423], [1.375, 2.167, 15.528], [5.842, 3.146, 14.703]]}, "structure_after_r2SCAN": {"cell_angstrom": [10.5, 10.5, 29.0], "elements": "O O O O Si O O Si Si Si O O Si O O O O Si Si O O O O O Si Si O Si O O O O O Si Si Si O Si Si Si Si O O O O O O Si O O O O O O O O O O Si Si Si O O Si O O Si O O O Si O O O O O Hf O O Hf O O O O Hf O O O O O O O Hf O Hf O Hf O O Hf O O Hf Hf Hf Hf O Hf Hf O O Hf O O Hf O O O O O O Hf Hf O Hf O O O O O Hf Hf Hf O O Hf O Hf O O Hf O O O Al O O O Al O O O Al O O O Al Al O O Nb O Nb Al O O", "tags": "1011010000011000100100010110010101111111100011011001010111101110100100012111122221221221111122111222111211122112121221212111211212122222122112221111111111111111111111", "positions_angstrom": [[2.793, 6.565, 11.487], [8.428, 9.501, 7.504], [1.353, 2.679, 9.586], [10.048, 5.362, 15.742], [6.46, 1.243, 6.028], [3.726, 5.162, 13.42], [7.334, 5.438, 5.745], [0.918, 10.482, 6.542], [5.293, 10.36, 8.273], [8.407, 6.592, 6.203], [3.147, 2.494, 6.111], [7.209, 7.457, 15.064], [6.764, 7.86, 11.082], [2.041, 4.934, 6.081], [6.105, 4.55, 7.995], [6.341, 0.931, 7.62], [5.333, 0.201, 9.874], [0.314, 2.493, 8.355], [7.405, 8.448, 8.2], [3.02, 7.85, 9.24], [0.814, 1.424, 7.265], [8.409, 8.034, 5.373], [5.873, 8.886, 7.811], [4.556, 5.477, 9.915], [0.693, 5.272, 6.949], [2.463, 2.72, 16.161], [5.58, 1.767, 12.184], [3.574, 0.929, 6.156], [9.287, 2.164, 8.748], [5.25, 2.825, 9.854], [3.861, 0.274, 7.632], [1.459, 1.451, 11.857], [2.281, 0.068, 5.644], [1.607, 8.74, 9.108], [0.197, 9.699, 13.789], [10.267, 5.46, 14.109], [1.26, 5.912, 13.691], [0.168, 6.293, 9.593], [9.07, 1.698, 10.283], [2.372, 5.43, 12.566], [0.911, 10.542, 11.225], [7.872, 6.982, 7.696], [10.147, 10.115, 5.594], [5.003, 0.852, 5.358], [7.411, 6.342, 11.17], [0.356, 7.9, 9.757], [0.218, 3.897, 7.614], [5.891, 1.542, 10.626], [9.987, 3.985, 13.48], [9.927, 5.966, 6.178], [1.153, 6.205, 8.177], [5.156, 7.776, 10.861], [7.592, 0.254, 5.368], [9.613, 8.635, 14.223], [3.555, 4.084, 8.122], [7.522, 1.531, 10.541], [0.876, 9.398, 12.351], [1.977, 3.966, 11.913], [1.082, 2.869, 11.172], [6.264, 4.364, 6.363], [3.878, 6.912, 10.324], [1.878, 10.037, 10.05], [0.293, 5.687, 11.135], [4.898, 4.13, 9.035], [9.2, 5.52, 9.478], [6.743, 2.852, 5.913], [3.355, 4.049, 6.496], [9.866, 2.944, 11.148], [0.94, 9.397, 7.746], [4.732, 4.597, 5.808], [8.635, 9.6, 5.895], [7.486, 8.545, 9.802], [3.966, 10.123, 21.76], [6.146, 1.158, 16.743], [9.923, 0.373, 10.623], [2.724, 8.429, 19.912], [6.626, 6.486, 19.508], [6.734, 1.377, 23.52], [1.436, 10.122, 21.554], [0.194, 3.124, 23.143], [6.734, 8.379, 23.532], [2.646, 6.832, 17.891], [6.734, 4.872, 23.526], [4.291, 4.878, 23.569], [9.831, 2.282, 14.481], [4.291, 8.372, 23.571], [3.97, 3.126, 21.755], [7.572, 8.32, 19.883], [7.902, 1.414, 19.916], [5.233, 4.917, 19.563], [-0.164, 3.411, 18.31], [5.115, 3.282, 17.695], [5.439, 3.124, 23.149], [9.213, 10.123, 21.763], [1.401, 2.937, 19.462], [7.718, 6.611, 17.696], [1.359, 10.226, 19.416], [4.292, 1.376, 23.571], [6.685, 6.632, 21.571], [5.438, 10.123, 23.152], [5.012, 7.102, 18.459], [0.111, 1.353, 19.848], [6.377, 3.2, 19.432], [0.189, 6.624, 23.145], [9.156, 4.817, 17.42], [9.261, 1.476, 18.277], [5.428, 1.428, 19.515], [2.851, 8.374, 22.04], [5.434, 6.625, 23.152], [7.808, 4.875, 19.91], [7.254, 8.525, 12.44], [8.098, 8.376, 22.054], [2.31, 4.868, 19.703], [6.684, 10.125, 21.567], [4.037, 5.237, 17.888], [3.968, 6.626, 21.752], [9.546, 4.878, 23.574], [0.068, 8.301, 16.842], [1.488, 8.377, 23.518], [2.685, 1.269, 19.901], [9.214, 6.627, 21.759], [9.208, 8.2, 18.12], [6.688, 10.25, 19.418], [8.932, 2.061, 16.293], [2.854, 4.875, 22.037], [7.515, 4.63, 16.107], [3.097, 4.245, 16.07], [1.441, 3.126, 21.554], [3.544, 1.557, 15.9], [1.488, 4.871, 23.511], [1.339, 6.772, 19.398], [2.856, 1.374, 22.038], [8.102, 4.876, 22.052], [9.547, 1.375, 23.572], [9.217, 3.128, 21.76], [0.193, 10.122, 23.144], [0.114, 8.549, 19.563], [8.104, 1.375, 22.049], [1.487, 1.372, 23.508], [7.686, 2.246, 14.279], [4.319, 1.191, 17.72], [1.438, 6.63, 21.558], [9.545, 8.372, 23.576], [6.69, 3.13, 21.565], [6.51, 2.897, 13.092], [2.49, 2.592, 17.827], [10.106, 6.211, 18.599], [7.514, 3.927, 12.083], [1.152, 9.636, 16.54], [7.761, 3.097, 17.985], [9.93, 0.63, 13.578], [2.582, 9.671, 17.672], [8.196, 7.821, 13.713], [5.007, 9.719, 18.402], [5.08, 5.765, 16.182], [8.26, 10.083, 18.112], [4.369, 4.689, 14.894], [6.789, 6.254, 16.109], [9.076, 6.245, 13.244], [0.363, 10.814, 17.644], [6.945, 2.683, 16.035], [1.348, 9.917, 14.896], [8.796, 5.144, 11.4], [3.736, 8.39, 18.36], [1.055, 2.571, 15.467], [5.63, 3.464, 14.623]]}, "run_times": ["melt and quench of 2 cells with the learned potential PET-MAD, 64 runs (166 atoms): 2,433 to 7,485 s each on 4 vCPUs (AMD EPYC, Intel Xeon).", "r²SCAN relaxation, 128 runs (166 atoms): 93 to 1,123 s each on 16 vCPUs (AMD EPYC, Intel Xeon).", "HSE06 single point, 4 runs (166 atoms): 483 to 681 s each on 16 vCPUs (AMD EPYC)."]}